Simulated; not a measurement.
{"material": "amorphous B₀.₇Al₀.₃O₁.₅ on monolayer WS₂", "family": "amorphous insulators on monolayer channels", "design": {"channel": "WS2", "host": "B", "guest": "Al", "share": 0.3, "nitrogen": 0}, "what": "one periodic stack of amorphous B₀.₇Al₀.₃O₁.₅ and monolayer WS₂, with two interfaces", "formula": "Al17W12B39H8O88S24", "method": "A stack is periodic, with one perfect trigonal prismatic sheet of 12 formula units between the two faces of a film of the insulator. The film was melted and quenched alone by the learned potential PET-MAD, with every mass set to 25 u, and four hydrogens on each face, which extra anions balance (two H₂O in an oxide). Restraints kept it within 21 Å, the anions apart, and each hydrogen on an anion near its face. That potential, with D3's dispersion, laid the sheet on the film and set the stack's height. Then r²SCAN+rVV10 relaxed its atoms for up to about eight steps at Γ, and r²SCAN at one other k-point lined up the sheet and the film's middle by the potentials at their atoms. The insulator's edges are medians over 6 cells of the glass alone, which PET-MAD quenched and r²SCAN relaxed. They are from PBE0 with 1/ε∞ of exact exchange, in one snapshot of PET-MAD's zero-point and 300 K vibrations. The sheet is cut from the 2H crystal, as r²SCAN+rVV10 relaxes that. Its edges are the free sheet's in HSE06, each moved as spin–orbit coupling moves r²SCAN's. The code is our DFT code, but for the crystal, the spin–orbit shifts and the glass's ε∞, which are VASP's.", "check_against_measurements": {"summary": "This method failed its check, against 20 barriers for holes by photoemission on MoS₂ and WS₂ of one or more layers. A change of insulator was 1.31 eV off (root mean square), where 0.5 was allowed and predicting no change gives 1.28. The values were 1.0 eV off, and the worst, one each of TiO₂ and ZnO, 2.5 eV. Three changes of channel on silica were 0.95 eV off, against 0.57. Six conduction edges by internal photoemission were from 0.4 eV too low to 1.4 eV too high. These figures are from before hydrogen was tethered to the anions in the melt. The channel's gap, which the barrier for electrons subtracts, is unchecked, as are the density, the permittivity and the bonds.", "properties": {}}, "caveats": ["The barriers rest on the dipoles of the film's faces, which the potential and the assumed amount of hydrogen set, and the standard errors leave that out. The potential feels no long-range field, and nothing keeps a film unpolarised. So a stack's barriers are for the film's middle, between faces whose own can differ by 2 eV. An insulator that is grown on a sheet may meet it quite differently, and its screening of the sheet's gap isn't included.", "A stack has a gap if r²SCAN gives it over 0.3 eV at its one k-point. The others are averaged in, and the mean is unsound if they are the majority.", "By our own rule, a cell is partly crystallised if its cations' strongest Bragg peak is over half a perfect crystal's. Glassy ones have 0.15 to 0.4 of it, and some lie between.", "The hybrid's gaps of these glasses can miss those of real films by about 2 eV either way. Silica's is 9.9 eV against a measured 8.9 (Afanas'ev and Stesmans, 2000).", "The quick quench leaves defects in some films, such as molecules of water, or silicon with under four anions."], "this_stack": {"electron_barrier_ev": 2.458, "hole_barrier_ev": 4.69, "r2scan_gap_at_one_k_point_ev": 2.506}, "mean_of_all_stacks": {"electron_barrier_ev": 2.328, "hole_barrier_ev": 4.826, "percent_with_a_gap": 100.0}, "partly_crystallised": false, "strongest_bragg_peak_of_the_cations": 0.188, "closest_pair_across_without_hydrogen": {"atoms": "S–B", "angstrom": 2.95}, "hydrogens_on_no_anion": 0, "oxygens_with_two_or_more_hydrogens": 1, "quench_ps": 14.4, "structure_from_learned_potential": {"lattice_angstrom": [[10.97, 0.0, 0.0], [-5.485, 9.5, 0.0], [0.0, 0.0, 28.564]], "sites_fractional": [["W", 0.1653, 0.6627, 0.0602], ["S", 0.8313, 0.3292, 0.0058], ["S", 0.8318, 0.3296, 0.1149], ["W", 0.3311, 0.9961, 0.0601], ["S", 0.9979, 0.6631, 0.0064], ["S", 0.9985, 0.6627, 0.1149], ["W", 0.1647, 0.1623, 0.0602], ["S", 0.8318, 0.8296, 0.0054], ["S", 0.8301, 0.8286, 0.115], ["W", 0.3307, 0.4951, 0.0595], ["S", 0.9979, 0.1625, 0.0055], ["S", 0.9982, 0.1629, 0.1149], ["W", 0.4977, 0.8289, 0.0598], ["S", 0.1636, 0.4957, 0.0052], ["S", 0.1652, 0.4962, 0.1146], ["W", 0.4977, 0.3291, 0.06], ["S", 0.1643, 0.9956, 0.0055], ["S", 0.165, 0.9964, 0.115], ["W", 0.6645, 0.6625, 0.0597], ["S", 0.331, 0.3283, 0.0051], ["S", 0.3312, 0.3298, 0.1147], ["W", 0.8314, 0.9955, 0.0603], ["S", 0.4979, 0.6627, 0.0048], ["S", 0.4966, 0.6612, 0.1137], ["W", 0.6644, 0.1625, 0.0603], ["S", 0.331, 0.829, 0.0053], ["S", 0.3317, 0.8296, 0.1145], ["W", 0.8308, 0.4955, 0.0604], ["S", 0.4984, 0.1626, 0.0054], ["S", 0.4977, 0.1629, 0.1148], ["W", 0.9978, 0.8301, 0.0605], ["S", 0.6654, 0.4957, 0.0054], ["S", 0.6643, 0.4963, 0.1147], ["W", 0.9981, 0.3291, 0.0601], ["S", 0.665, 0.9962, 0.0055], ["S", 0.6639, 0.9951, 0.1148], ["O", 0.972, 0.5119, 0.9091], ["Al", 0.4426, 0.6671, 0.6155], ["O", 0.9785, 0.9719, 0.2367], ["O", 0.9449, 0.3153, 0.476], ["O", 0.3207, 0.0817, 0.3277], ["O", 0.1976, 0.8477, 0.2533], ["O", 0.5108, 0.3853, 0.6486], ["O", 0.6175, 0.814, 0.7929], ["O", 0.9998, 0.0647, 0.4089], ["O", 0.38, 0.6549, 0.8082], ["O", 0.1177, 0.5206, 0.6223], ["O", 0.2229, 0.1165, 0.2553], ["O", 0.1732, 0.5443, 0.4198], ["O", 0.4055, 0.6243, 0.315], ["B", 0.8262, 0.8345, 0.5066], ["B", 0.4715, 0.4518, 0.7477], ["O", 0.3774, 0.4969, 0.6319], ["O", 0.6915, 0.2483, 0.6994], ["B", 0.5797, 0.1572, 0.2902], ["O", 0.4431, 0.8274, 0.748], ["B", 0.3178, 0.256, 0.8037], ["O", 0.0665, 0.0287, 0.5984], ["B", 0.4857, 0.1725, 0.7907], ["Al", 0.4098, 0.9471, 0.7221], ["B", 0.1698, 0.6204, 0.457], ["O", 0.9452, 0.9626, 0.5199], ["B", 0.6193, 0.9185, 0.6765], ["O", 0.4356, 0.041, 0.5802], ["O", 0.3169, 0.2496, 0.3812], ["O", 0.191, 0.2002, 0.8256], ["O", 0.9219, 0.3939, 0.5495], ["O", 0.3278, 0.743, 0.6192], ["O", 0.5828, 0.782, 0.6605], ["O", 0.9389, 0.6414, 0.4302], ["B", 0.1349, 0.8146, 0.672], ["Al", 0.876, 0.5866, 0.3747], ["B", 0.5727, 0.6958, 0.5232], ["B", 0.2016, 0.4417, 0.4089], ["Al", 0.3508, 0.1013, 0.3879], ["O", 0.1497, 0.1861, 0.5461], ["B", 0.7147, 0.7721, 0.7914], ["O", 0.7913, 0.1711, 0.4146], ["O", 0.5346, 0.5966, 0.4893], ["Al", 0.3089, 0.016, 0.2701], ["O", 0.3129, 0.7342, 0.2219], ["O", 0.7555, 0.6386, 0.6758], ["B", 0.3931, 0.3837, 0.6351], ["B", 0.9941, 0.5896, 0.2929], ["B", 0.9885, 0.424, 0.5075], ["O", 0.8638, 0.8212, 0.3581], ["O", 0.7163, 0.5788, 0.3624], ["B", 0.6561, 0.9927, 0.329], ["B", 0.0795, 0.195, 0.4238], ["O", 0.3185, 0.3792, 0.3], ["B", 0.6321, 0.4153, 0.5511], ["O", 0.6912, 0.5354, 0.576], ["O", 0.8555, 0.6058, 0.8646], ["O", 0.0989, 0.5564, 0.4982], ["O", 0.3384, 0.4695, 0.4089], ["O", 0.8629, 0.2618, 0.649], ["O", 0.941, 0.7117, 0.7908], ["B", 0.5211, 0.7358, 0.3341], ["O", 0.7376, 0.7488, 0.2609], ["O", 0.2735, 0.2483, 0.6256], ["O", 0.3543, 0.5398, 0.2387], ["B", 0.3951, 0.6751, 0.2257], ["O", 0.106, 0.7282, 0.6327], ["B", 0.8565, 0.6874, 0.827], ["B", 0.4779, 0.7641, 0.7818], ["Al", 0.6373, 0.685, 0.701], ["O", 0.7608, 0.7353, 0.83], ["Al", 0.5694, 0.28, 0.4619], ["O", 0.6337, 0.1144, 0.329], ["O", 0.5266, 0.9687, 0.6682], ["O", 0.9289, 0.2916, 0.7499], ["O", 0.0424, 0.7997, 0.7033], ["Al", 0.98, 0.4627, 0.7665], ["O", 0.8369, 0.7398, 0.4799], ["O", 0.5349, 0.7609, 0.2132], ["O", 0.5347, 0.8675, 0.3259], ["O", 0.1725, 0.4563, 0.8326], ["B", 0.7607, 0.3985, 0.306], ["B", 0.0346, 0.0378, 0.5517], ["O", 0.0964, 0.3088, 0.3981], ["O", 0.6296, 0.2394, 0.7934], ["O", 0.4852, 0.1426, 0.5033], ["O", 0.8019, 0.429, 0.6372], ["O", 0.6007, 0.4201, 0.5047], ["Al", 0.9452, 0.4122, 0.6074], ["O", 0.49, 0.6902, 0.5589], ["O", 0.0966, 0.603, 0.2622], ["B", 0.3595, 0.5095, 0.2856], ["B", 0.2313, 0.2674, 0.505], ["O", 0.7637, 0.7625, 0.747], ["O", 0.5255, 0.188, 0.4052], ["Al", 0.6921, 0.2285, 0.3837], ["O", 0.4849, 0.0678, 0.2601], ["B", 0.18, 0.6594, 0.6242], ["B", 0.1968, 0.8573, 0.4528], ["O", 0.6345, 0.2991, 0.2872], ["O", 0.3489, 0.359, 0.7702], ["O", 0.7033, 0.8182, 0.5219], ["B", 0.9205, 0.5299, 0.8682], ["O", 0.1598, 0.5776, 0.7666], ["B", 0.5032, 0.1539, 0.5498], ["B", 0.2021, 0.7288, 0.2468], ["O", 0.2444, 0.763, 0.4527], ["Al", 0.9194, 0.9984, 0.3552], ["B", 0.9531, 0.7364, 0.4628], ["O", 0.2817, 0.9148, 0.6757], ["B", 0.7312, 0.7085, 0.3598], ["B", 0.8292, 0.2702, 0.4483], ["Al", 0.6869, 0.3582, 0.7481], ["O", 0.5867, 0.4359, 0.7459], ["O", 0.4718, 0.3802, 0.4422], ["B", 0.375, 0.3684, 0.4091], ["O", 0.5947, 0.2857, 0.5706], ["O", 0.4103, 0.2148, 0.8177], ["Al", 0.3921, 0.9309, 0.6256], ["Al", 0.883, 0.6858, 0.7313], ["O", 0.7914, 0.3928, 0.3533], ["B", 0.2404, 0.5668, 0.8], ["O", 0.3605, 0.3666, 0.5164], ["O", 0.4159, 0.0721, 0.7573], ["Al", 0.8202, 0.1783, 0.7096], ["O", 0.7877, 0.023, 0.3313], ["Al", 0.6859, 0.5023, 0.6351], ["O", 0.8561, 0.4969, 0.2773], ["B", 0.1791, 0.1662, 0.5958], ["O", 0.8597, 0.5024, 0.7378], ["O", 0.4798, 0.5676, 0.727], ["O", 0.7408, 0.9994, 0.6991], ["B", 0.4895, 0.4544, 0.489], ["O", 0.0157, 0.6492, 0.3348], ["O", 0.0822, 0.8309, 0.4803], ["O", 0.2537, 0.971, 0.4253], ["Al", 0.2597, 0.2103, 0.318], ["O", 0.1631, 0.2248, 0.4646], ["O", 0.7492, 0.337, 0.449], ["B", 0.0803, 0.0523, 0.2665], ["B", 0.773, 0.3115, 0.6616], ["O", 0.0664, 0.0884, 0.3132], ["O", 0.6148, 0.7255, 0.3613], ["O", 0.9421, 0.4573, 0.8309], ["H", 0.8857, 0.8985, 0.2486], ["H", 0.553, 0.854, 0.2055], ["H", 0.7463, 0.6661, 0.258], ["H", 0.6623, 0.7378, 0.24], ["H", 0.1372, 0.2406, 0.8134], ["H", 0.2358, 0.4511, 0.8547], ["H", 0.0133, 0.4321, 0.8423], ["H", 0.9652, 0.5659, 0.9347]]}, "structure_after_r2scan": {"lattice_angstrom": [[10.97, 0.0, 0.0], [-5.485, 9.5, 0.0], [0.0, 0.0, 28.564]], "sites_fractional": [["W", 0.1236, 0.6553, 0.0742], ["S", 0.7896, 0.3218, 0.0198], ["S", 0.7901, 0.3221, 0.1298], ["W", 0.2898, 0.989, 0.074], ["S", 0.956, 0.6551, 0.0198], ["S", 0.9575, 0.6558, 0.1294], ["W", 0.1234, 0.1553, 0.0744], ["S", 0.7903, 0.8227, 0.0195], ["S", 0.7902, 0.8215, 0.1294], ["W", 0.2889, 0.4877, 0.0738], ["S", 0.9564, 0.1554, 0.0197], ["S", 0.9571, 0.1555, 0.1296], ["W", 0.4561, 0.8221, 0.0741], ["S", 0.1221, 0.488, 0.0192], ["S", 0.1239, 0.489, 0.1293], ["W", 0.4565, 0.3223, 0.0745], ["S", 0.1231, 0.9889, 0.0192], ["S", 0.1241, 0.9889, 0.1293], ["W", 0.6236, 0.6554, 0.0742], ["S", 0.2899, 0.3212, 0.0193], ["S", 0.2897, 0.3223, 0.1294], ["W", 0.7901, 0.9887, 0.0747], ["S", 0.4565, 0.6553, 0.0191], ["S", 0.455, 0.654, 0.128], ["W", 0.6234, 0.1555, 0.0748], ["S", 0.2897, 0.8221, 0.019], ["S", 0.2895, 0.8228, 0.1288], ["W", 0.7896, 0.4883, 0.0748], ["S", 0.4575, 0.1561, 0.0196], ["S", 0.4558, 0.1553, 0.1294], ["W", 0.957, 0.8227, 0.0744], ["S", 0.6236, 0.4884, 0.0195], ["S", 0.623, 0.4892, 0.1296], ["W", 0.9564, 0.3221, 0.0746], ["S", 0.6238, 0.9894, 0.0197], ["S", 0.6224, 0.9877, 0.1296], ["O", 0.9557, 0.5446, 0.91], ["Al", 0.4631, 0.6915, 0.6074], ["O", 0.9929, 0.9336, 0.2373], ["O", 0.9554, 0.297, 0.477], ["O", 0.3491, 0.0815, 0.3229], ["O", 0.223, 0.8441, 0.2487], ["O", 0.5206, 0.3774, 0.642], ["O", 0.6099, 0.8322, 0.7841], ["O", 0.0092, 0.0347, 0.4082], ["O", 0.3753, 0.6753, 0.8047], ["O", 0.1376, 0.5277, 0.6186], ["O", 0.2347, 0.103, 0.2533], ["O", 0.1566, 0.5085, 0.4152], ["O", 0.4066, 0.6095, 0.3178], ["B", 0.8535, 0.8266, 0.5046], ["B", 0.4581, 0.4633, 0.7451], ["O", 0.4379, 0.5364, 0.6303], ["O", 0.696, 0.2694, 0.6957], ["B", 0.6071, 0.1462, 0.2862], ["O", 0.4282, 0.8403, 0.7424], ["B", 0.3032, 0.2666, 0.8007], ["O", 0.0979, 0.0438, 0.6005], ["B", 0.4712, 0.1835, 0.7832], ["Al", 0.4023, 0.9616, 0.7148], ["B", 0.1692, 0.5972, 0.451], ["O", 0.9747, 0.9408, 0.5246], ["B", 0.6198, 0.9372, 0.6735], ["O", 0.4361, 0.0529, 0.5735], ["O", 0.3289, 0.2361, 0.3786], ["O", 0.1795, 0.2158, 0.8244], ["O", 0.9366, 0.388, 0.549], ["O", 0.3384, 0.7565, 0.6115], ["O", 0.5884, 0.8041, 0.6557], ["O", 0.9579, 0.6386, 0.4225], ["B", 0.131, 0.8161, 0.6638], ["Al", 0.8941, 0.6063, 0.3661], ["B", 0.5938, 0.7042, 0.5168], ["B", 0.1961, 0.4139, 0.4045], ["Al", 0.3814, 0.0999, 0.3827], ["O", 0.1732, 0.1815, 0.5424], ["B", 0.7078, 0.7915, 0.7829], ["O", 0.8062, 0.1676, 0.4125], ["O", 0.5484, 0.6015, 0.4835], ["Al", 0.3344, 0.0125, 0.2655], ["O", 0.3533, 0.7374, 0.2257], ["O", 0.7472, 0.6424, 0.6704], ["B", 0.4176, 0.4038, 0.6306], ["B", 0.0165, 0.5889, 0.2859], ["B", 0.9982, 0.4115, 0.5062], ["O", 0.8697, 0.7848, 0.3585], ["O", 0.7119, 0.5486, 0.3584], ["B", 0.6708, 0.9762, 0.3294], ["B", 0.0887, 0.1679, 0.4211], ["O", 0.3172, 0.3646, 0.2999], ["B", 0.6487, 0.4229, 0.5447], ["O", 0.7038, 0.542, 0.5701], ["O", 0.8595, 0.6468, 0.8592], ["O", 0.1043, 0.5441, 0.4939], ["O", 0.3357, 0.4509, 0.4054], ["O", 0.8762, 0.279, 0.6505], ["O", 0.9442, 0.7459, 0.7837], ["B", 0.5241, 0.7214, 0.3353], ["O", 0.7609, 0.7005, 0.26], ["O", 0.2828, 0.2876, 0.6202], ["O", 0.3889, 0.5384, 0.2402], ["B", 0.4341, 0.6772, 0.2303], ["O", 0.109, 0.7259, 0.626], ["B", 0.8608, 0.7235, 0.8202], ["B", 0.4684, 0.7804, 0.7758], ["Al", 0.6212, 0.6837, 0.6932], ["O", 0.7627, 0.769, 0.8223], ["Al", 0.594, 0.29, 0.4555], ["O", 0.6617, 0.1053, 0.3256], ["O", 0.5253, 0.9845, 0.6631], ["O", 0.9185, 0.309, 0.7526], ["O", 0.0342, 0.8011, 0.6935], ["Al", 0.9692, 0.4807, 0.7682], ["O", 0.8633, 0.7357, 0.4757], ["O", 0.5777, 0.7664, 0.225], ["O", 0.5429, 0.856, 0.3286], ["O", 0.1702, 0.4865, 0.8354], ["B", 0.7907, 0.3908, 0.3002], ["B", 0.0634, 0.0332, 0.5528], ["O", 0.0979, 0.2769, 0.3949], ["O", 0.6146, 0.2493, 0.7878], ["O", 0.4957, 0.1522, 0.4962], ["O", 0.8192, 0.4469, 0.6335], ["O", 0.6196, 0.4294, 0.4982], ["Al", 0.9614, 0.4207, 0.6062], ["O", 0.5102, 0.7097, 0.5508], ["O", 0.126, 0.6001, 0.2591], ["B", 0.3695, 0.4983, 0.2866], ["B", 0.2494, 0.2607, 0.4998], ["O", 0.7503, 0.77, 0.7389], ["O", 0.557, 0.2001, 0.3988], ["Al", 0.7206, 0.2302, 0.3774], ["O", 0.5091, 0.0552, 0.2574], ["B", 0.1925, 0.6663, 0.6183], ["B", 0.2222, 0.8445, 0.4436], ["O", 0.6652, 0.2876, 0.2816], ["O", 0.3359, 0.3728, 0.7684], ["O", 0.731, 0.8184, 0.5169], ["B", 0.9143, 0.5635, 0.8675], ["O", 0.1489, 0.5946, 0.7671], ["B", 0.5132, 0.1631, 0.5426], ["B", 0.2338, 0.7276, 0.2453], ["O", 0.2536, 0.738, 0.4442], ["Al", 0.9305, 0.9667, 0.3543], ["B", 0.9778, 0.7342, 0.4556], ["O", 0.2765, 0.9218, 0.6672], ["B", 0.7282, 0.6783, 0.3573], ["B", 0.8439, 0.263, 0.4476], ["Al", 0.6768, 0.3727, 0.7438], ["O", 0.5714, 0.4446, 0.742], ["O", 0.4894, 0.3841, 0.436], ["B", 0.3836, 0.3582, 0.4047], ["O", 0.6111, 0.2926, 0.5638], ["O", 0.3905, 0.216, 0.8115], ["Al", 0.3944, 0.9426, 0.6188], ["Al", 0.8771, 0.7013, 0.7254], ["O", 0.8225, 0.392, 0.3471], ["B", 0.2334, 0.5889, 0.8001], ["O", 0.3755, 0.3687, 0.51], ["O", 0.4066, 0.0916, 0.747], ["Al", 0.8194, 0.1961, 0.7106], ["O", 0.7986, 0.9937, 0.3318], ["Al", 0.6938, 0.5092, 0.6292], ["O", 0.8821, 0.4874, 0.2697], ["B", 0.2005, 0.1838, 0.5933], ["O", 0.8497, 0.5189, 0.7379], ["O", 0.4675, 0.5795, 0.7242], ["O", 0.7356, 0.0181, 0.6986], ["B", 0.506, 0.4591, 0.4824], ["O", 0.0289, 0.6598, 0.325], ["O", 0.11, 0.8315, 0.4702], ["O", 0.2952, 0.9584, 0.417], ["Al", 0.2696, 0.1954, 0.3148], ["O", 0.1768, 0.2042, 0.4611], ["O", 0.7729, 0.3376, 0.4506], ["B", 0.0927, 0.0234, 0.2657], ["B", 0.785, 0.3306, 0.6594], ["O", 0.0779, 0.0577, 0.3128], ["O", 0.6237, 0.7108, 0.3594], ["O", 0.9333, 0.4817, 0.8324], ["H", 0.9044, 0.8533, 0.2493], ["H", 0.598, 0.8609, 0.2181], ["H", 0.7655, 0.6213, 0.2474], ["H", 0.6916, 0.7119, 0.2416], ["H", 0.1316, 0.2662, 0.8161], ["H", 0.2366, 0.4906, 0.8583], ["H", 0.9995, 0.4537, 0.8458], ["H", 0.9416, 0.5952, 0.9351]]}, "definitions": "The barrier for holes is the channel's valence edge less the insulator's, and that for electrons is the insulator's conduction edge less the channel's. By our own rule, the glass's valence edge passes over one filled level for every 20 anions, which in oxides usually puts it 0.2 to 0.7 eV under the highest, and with nitrogen can put it further. Its conduction edge passes over up to as many empty levels that are spread over fewer than ten atoms.", "run_times": ["r²SCAN and HSE06 on the channel in our DFT code, 2 runs (3 to 12 atoms): 22 to 28 s each on 16 vCPUs (AMD EPYC, Intel Xeon).", "melt, quench and vibrations of the glass with PET-MAD, 6 runs (125 atoms): 2,327 to 3,425 s each on 4 vCPUs (AMD EPYC).", "r²SCAN relaxation of the glass in our DFT code, 6 runs (125 atoms): 206 to 721 s each on 16 vCPUs (AMD EPYC, Intel Xeon).", "levels of the glass in our DFT code, once with HSE06 and twice with dielectric-dependent PBE0, 6 runs (125 atoms): 221 to 334 s each on 16 vCPUs (AMD EPYC).", "melt and quench of the film with PET-MAD, 16 runs (152 atoms): 1,236 to 3,386 s each on 4 vCPUs (AMD EPYC, Intel Xeon).", "relaxation of the sheet on the film with PET-MAD and D3, 16 runs (188 atoms): 321 to 999 s each on 4 vCPUs (AMD EPYC, Intel Xeon).", "r²SCAN+rVV10 relaxation of the stack in our DFT code, 16 runs (188 atoms): 51 to 105 s each on 16 vCPUs (AMD EPYC)."]}